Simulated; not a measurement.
{"formula": "LiTl3Te2S6", "space_group": "C2/m", "property": "relaxed structure and formation energy", "method": {"name": "r²SCAN", "program": "our DFT code", "known_error": "On compounds other than oxides and halides in our tests, it missed measured formation enthalpies by 0.06 eV per atom and volumes by 1.6% on average. Its competing phases and elements may have used any of our builds. Put on one zero, their energies agreed within 0.13 meV per atom in nine of ten, but about one magnetic run in fifty ended in another state."}, "notes": ["A learned potential took the relaxation's first steps, and DFT finished it. No distortion of lower symmetry was looked for, except any that an order of spins or orbitals brings, so the crystal may be unstable against one.", "The values with spin–orbit coupling rest on a further run, with no atom moved. All the others leave it out. In our tests on six compounds, our DFT code and VASP differed by 0.01 eV per atom on average in the coupling's effect on the formation energy.", "The hull is built from a list of measured and predicted phases of these elements, in the same method. Most of those were relaxed by a learned potential and then loosely by DFT, which in a few left the potential's cell as it was.", "Without spin–orbit coupling, which lowers free atoms of Tl, Pb, Bi and Po, the cohesive energy is too high.", "A label such as Tl1 counts that element's sites, in the structure's order.", "The formation energy is relative to bcc Li, hcp Tl, trigonal Te and orthorhombic S₈.", "Our list of phases has no other structure of this formula, so none was compared.", "Its two gaps alone don't show whether spin–orbit coupling has inverted the bands.", "With spin–orbit coupling a gap in r²SCAN is usually too narrow, unless the bands are inverted, so it needn't be nearer the real one than the gap without."], "caution": "Some of these results are doubtful; see the notes after them.", "structure": {"cell": {"a": 6.817, "b": 11.761, "c": 7.676, "beta": 106.51}, "sites": [["Li", "2a", 0, 0, 0], ["Tl", "2d", 0, 0.5, 0.5], ["Tl", "4h", 0, 0.1605, 0.5], ["Te", "4g", 0, 0.3342, 0], ["S", "4i", 0.2743, 0, 0.8116], ["S", "8j", 0.2398, 0.1705, 0.206]], "relaxed_in": "r²SCAN", "before_relaxation": {"source": "a calculated one from the Alexandria database", "space_group": "C2/m", "cell": {"a": 6.863, "b": 11.849, "c": 7.688, "beta": 106.68}, "sites": [["Li", "2a", 0, 0, 0], ["Tl", "2d", 0, 0.5, 0.5], ["Tl", "4h", 0, 0.1613, 0.5], ["Te", "4g", 0, 0.3341, 0], ["S", "4i", 0.2737, 0, 0.8107], ["S", "8j", 0.2388, 0.1703, 0.2044]]}}, "values": {"formation_energy_eV_per_atom": -0.358, "energy_above_hull_meV_per_atom": 55, "cohesive_energy_eV_per_atom": 2.87, "band_gap_eV": 0.46, "gap_is_direct": false, "least_direct_gap_eV": 0.64, "density_g_per_cm3": 6.01, "volume_Å3_per_atom": 24.59, "magnetic_order": "none", "formation_energy_with_spin_orbit_eV_per_atom": -0.316, "band_gap_with_spin_orbit_eV": 0.29, "least_direct_gap_with_spin_orbit_eV": 0.47, "dimensions_of_bonding": 3, "is_polar": false, "nearest_neighbours_Å": {"Te–S": 2.65, "Li–S": 2.67, "Tl–S": 3.14}, "neighbours": {"Li": "6 S (2 at 2.67 and 4 at 2.78 Å) [LiS₆ octahedron, angles 85 to 95°]", "Tl1": "6 S (4 at 3.16 and 2 at 3.19 Å) [TlS₆ octahedron, angles 76 to 104°]", "Tl2": "6 S (2 at 3.14, 2 at 3.15 and 2 at 3.20 Å) and 1 Tl at 3.77 Å [TlS₆ octahedron, angles 75 to 108°]", "Te": "6 S (2 at 2.65, 2 at 2.69 and 2 at 2.72 Å) [TeS₆ octahedron, angles 85 to 94°]", "S1": "2 Te at 2.65 Å, 1 Li at 2.67 Å and 3 Tl (1 at 3.19 and 2 at 3.20 Å)", "S2": "2 Te at 2.69 and 2.72 Å, 1 Li at 2.78 Å and 3 Tl (1 at 3.14, 1 at 3.15 and 1 at 3.16 Å)"}, "lowest_mixture_of_other_formulas": [{"formula": "Tl2TeS3", "space_group": "Pnma", "share_of_atoms": 0.75, "formation_energy_eV_per_atom": -0.284, "structure_is_from": "the Materials Project"}, {"formula": "Li2TeS3", "space_group": "P2_1/c", "share_of_atoms": 0.25, "formation_energy_eV_per_atom": -0.797, "structure_is_from": "the Materials Project"}], "energy_above_that_mixture_meV_per_atom": 55}, "notes_on_the_results": {"notes": ["With a gap as narrow as this crystal's, r²SCAN can put the wrong valley lowest, as it does in Ge.", "Through its 6 S, Li shares edges with 6 Tl and 6 Te, and corners with 6 Tl. Through its 6 S, each Tl shares edges with 2 Li, 6 Tl and 4 Te, and corners with 2 Li and 4 Te. Through its 6 S, Te shares edges with 3 Li, 6 Tl and 3 Te, and corners with 6 Tl.", "No moments survive from a start with parallel spins.", "The band gap is indirect, from Γ to the zone-boundary point k = (0, 1, 0). The least direct gap lies at the zone-boundary point k = (0, 1, 0). Here k is in the reciprocal axes of the conventional cell.", "In r²SCAN, a gap as narrow as this crystal's is often half the real one, or less."]}, "run_times": {"relaxation_and_ground_state": ["The learned potential PET-MAD, first guess at the structure, which DFT may not use (12 atoms): 6 s on 4 vCPUs (AMD EPYC).", "Our DFT code, r²SCAN single point, 2 runs (12 atoms): 8 s (45 k-points) and 13 s (32 k-points, spin-polarised) on 4 vCPUs (Intel Xeon).", "Our DFT code, r²SCAN relaxation, 2 runs (12 atoms): 10 s (63 k-points, 7 steps) and 12 s (160 k-points, 5 steps) on 16 vCPUs (Intel Xeon).", "Our DFT code, r²SCAN single point with band energies (12 atoms, 84 k-points, bands at 150 k-points): 10 s on 16 vCPUs (Intel Xeon).", "Our DFT code, r²SCAN single point with band energies (12 atoms, 84 k-points, bands at 10 k-points): 14 s on 4 vCPUs (Intel Xeon).", "Our DFT code, r²SCAN+SOC single point with band energies, 2 runs (12 atoms, 45 k-points): 7 s (bands at 8 k-points) and 14 s (with a search for the band edges over many further k-points) on 16 vCPUs (Intel Xeon).", "Together these used 17 vCPU-minutes."]}}